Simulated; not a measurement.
{"formula": "Ir3S8", "space_group": "R-3", "property": "band gap", "method": {"name": "HSE06, without phonons or spin–orbit coupling", "program": "dft", "known_error": "We have no test on such magnets, and in our tests on 44 magnetic insulators of 3d metals HSE06 missed the measured gap by 0.7 eV on average."}, "notes": ["Whether the gap is direct is judged in the zone of the magnetic cell, which is twice as large as the crystal's primitive cell and folds its bands.", "In our tests on eight semiconductors of Ru or Ir, HSE06's gaps were 0.3 eV wider than measured on average, and r²SCAN's were the nearer in six.", "HSE06 with spin–orbit coupling isn't set up here for magnets.", "Spin–orbit coupling, which is left out, may change this gap.", "The remaining notes are on the crystal's structure and ground state.", "The ground state's two gaps alone don't show whether spin–orbit coupling has inverted the bands."], "caution": "The crystal's structure or ground state is in some doubt; see the notes after the results.", "structure": {"cell": {"a": 7.993, "c": 9.965}, "sites": [["Ir", "9d", 0.5, 0, 0.5], ["S", "6c", 0, 0, 0.1283], ["S", "18f", 0.0208, 0.264, 0.3679]], "relaxed_in": "r²SCAN", "starting_structure": "a calculated one from the Materials Project"}, "values": {"band_gap_eV": 0.77, "gap_type": "indirect", "least_direct_gap_eV": 0.89, "band_gap_with_spin_orbit_eV": null, "sizes_of_the_largest_moments_within_atomic_spheres_μB": {"S": 0.27}}, "ground_state": {"method": "r²SCAN", "program": "dft", "energy_above_hull_meV_per_atom": 0, "band_gap_eV": 0.0, "band_gap_with_spin_orbit_eV": 0.1, "magnetic_order": "antiferromagnetic"}, "notes_on_the_results": {"notes": ["The structure was relaxed as a metal's, since r²SCAN leaves it no gap.", "The remaining notes are on the crystal's structure and ground state.", "Learned potentials relaxed some other structures of this formula and put them higher, and DFT didn't calculate them, so one may still be lower.", "DFT often gives a metal weak moments that the real one lacks, so this one's may not be real.", "The ground state's bands, in r²SCAN, touch or overlap only slightly, and that functional can close a real gap."]}, "run_times": {"this_property": ["HSE06 single point with band energies, 2 runs (22 atoms, 50 k-points, spin-polarised): 5.0 min (bands at 1 k-point) and 16 min (bands at 3 k-points) on 16 vCPUs (AMD EPYC).", "PBEsol+U single point (22 atoms, 2×2×2 k-mesh, spin-polarised): 13 s on 4 vCPUs (AMD EPYC).", "HSE06 single point (22 atoms, 50 k-points, spin-polarised): 4.6 min on 16 vCPUs (Intel Xeon).", "Together these used 6.8 vCPU-hours."]}}